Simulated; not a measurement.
{"film": "amorphous InGaZnO₄ of low density (5.24 g/cm³)", "defect": "one added H", "series": "Added H atoms in amorphous InGaZnO₄ of low density (5.24 g/cm³), from site to site", "method": "Plane-wave PAW DFT in our DFT code, at the one k-point (¼, ¼, ¼) and at the film's own fixed lattice. r²SCAN found the structures, with the middle of a smooth cutoff at 330 eV in the searches and then at 540 eV. HSE06, DD-PBE0 and HISS are single points at those structures, at 510 eV. DD-PBE0 has 1/ε∞ = 0.307 of exact exchange, by the film's calculated ε∞, and HISS is a double range-separated hybrid. An even number of electrons was relaxed without spin, and then tested for a lower magnetic state in r²SCAN, but in the hybrids only at saddles with a narrow gap. \"HSE06, relaxed\" is no single point, but has each structure converged again in HSE06. At each charge DFT relaxed starting structures about the site, and for a full shell that stayed there a learned potential proposed more. The lowest form at the site was taken, which needn't be the lowest in the cell. Where hops were searched, it then settled, step by step, into any lower minimum that it reaches with its electrons kept, either over less than 0.2 eV or, if that minimum is no hop away, by a way no higher than its lowest hop. Values are for the settled form unless they say otherwise. H was searched throughout one sphere, of radius 3.5 Å about an O, so its forms lie at different places. At +1 it's a hydroxyl. At −1 it was searched as H⁻ on metal, and separately as a hydroxyl beside two electrons that metals trap within 4.2 Å of the H, and a level takes the lower of those in each method unless it says otherwise. That second search mostly began by drawing two metals together as the O between them made way. It had no learned potential, hops or settling, so how fast its form arises is unknown, and charge 0 wasn't started from it. A hop moves an O or H by over 1.5 Å to another site, or changes what an H is bonded to. It keeps any trapped electrons at every minimum and saddle on its way, and in r²SCAN has a barrier back of at least 0.15 eV. Its barrier is r²SCAN's highest saddle over the start, with no zero-point energy or correction for images. Where it has several, those within 0.1 eV of that one were tested too, and some lower ones, as where its prefactor is large. Its rate adds the waiting time over any of them that lengthens the wait by a quarter or more in some method. An untested one may still be the slowest. A rate is along that one way, and counts no time in any minimum but the start. A hop's end may fall further. A single hop may be undone, so these aren't the activation energies of diffusion. Climbing-image nudged elastic bands (NEBs) ran towards the likeliest neighbouring minima. A saddle was sought at each hump, and any that converged was relaxed down both sides, until saddles, or NEBs with no hump, joined the two ends, or a few rounds had run. The lowest hops found are given, with each sort of end in turn. Rates are from harmonic transition-state theory with quantum modes and no thermal expansion, times Skodje and Truhlar's tunnelling factor for a parabolic barrier. A prefactor is one saddle's rate divided by exp(−barrier/kT), so it includes the zero-point energy, which the barrier leaves out. Every method's rate has r²SCAN's prefactor, in which any other mode within 15 cm⁻¹ of zero counts as 15. The modes are the whole cell's, at the lower cutoff. Structures and charges are r²SCAN's. In, Ga and Zn count as bonded to O within 2.65, 2.35 and 2.5 Å, and to H within 2.45, 2.2 and 2.25. A bond to O is broken or made if it passes that by 0.15 Å on both sides. Coordinates are in Å from the O, the vacant site, the H or the middle of two H.", "film's_making": "The film is modelled by 8 cubic, periodic and stoichiometric cells of 168 atoms, with no surface and no hydrogen of their own. A learned potential cooled each from a melt, at 10 K/ps from 1,900 to 700 K, in a swollen box that it then released, which left it less dense, with wider voids. r²SCAN relaxed the cells to zero pressure, though a cube keeps a shear stress of about 1 GPa, and aged them: it put a vacancy (neutral, and +2) or a proton at each O, or a hydride beside each metal atom, relaxed, undid that and relaxed again, and kept any form that was over 0.04 eV lower with no O–O or metal–metal bond. A wider search can still find lower ones. A sputtered or ALD film isn't made so, and its structure may differ.", "known_errors": "At 34 sites r²SCAN's search was repeated with twice the effort and another seed. Of their 50 lowest barriers, 37 stayed within 0.05 eV. The rest moved by a median of 24%, and three several-fold, mostly as the defect began in another form. At the full cutoff and with opposite finite differences, 12 hops' r²SCAN prefactors moved by 0.08 of a decade (root mean square; 20%), but the harmonic approximation itself wasn't tested. Converged again in cells eight times as large, in r²SCAN at the lower cutoff, 61 barriers moved by 0.10 eV (root mean square; 12% of their mean), and most where the defect rearranges the film widely. Nine more had saddles whose filled level lay over r²SCAN's conduction edge or within 0.3 eV of it, and at least four of those ionised. Even with their electrons kept at the defect, the nine fell by 25% on average (17% in HSE06 at those structures), and two by over 75%. At the same structures, 31 r²SCAN barriers differed in VASP by 0.05 eV (root mean square; 6%). Against the RPA at the same structures, 36 barriers of defects with H were on average 12% lower in r²SCAN, and 7 to 8% in HSE06 and DD-PBE0, while HISS's scattered by 12%. For 24 of bare vacancies, the root mean square difference was 5% in HSE06 and DD-PBE0, 10% in r²SCAN and 14% in HISS. ", "lab_check": "We found no measurement of single hops in a film, or of H⁻'s, so only H⁺'s long-range diffusion was tested. For H⁺ in crystalline In₂O₃, HSE06's diffusivity at 450 °C was 6 times the measured one, within our bar of 30 times, but its activation energy was 44% (0.21 eV) too high, which misses our bar of 25%. In amorphous InGaZnO₄, HSE06's diffusivity (a geometric mean of eight cells) was off from four measured ones by a factor of 12 (from the logarithms' root mean square), within the bar of 30, being about 12 times too low at 100 °C and 19 times too high at 400. Its activation energy was 54% (0.44 eV) over the slope through those four, which misses the bar of 25%, and the other methods' were 46 to 68% over. The search was widened after the first comparison, in which HSE06 had a factor of 14 and 61%. The four are from one study, by way of a later paper's figure, of films rich in H whose ratio we took to be 1:1:1, and don't lie on one line: deuterium's slope up to 200 °C is 0.89 eV, and H's from 300 °C is 1.29. In crystalline ZnO, where we set no bar as measured slopes disagree, HSE06's diffusivity at 300 °C was about 85 times two measured ones, which traps may lower. Models of films' anneals and transistors' drift that were built on like calculations have missed their tests against measurements.", "cell": {"atoms": "In24 Ga24 Zn24 O96", "side_Å": 13.11, "film's_density_g/cm³": 5.24}, "site": "cell 2, site 87, an O that was chosen at random, apart from its cell's others", "charges": [{"charge": "+1", "start": {"hydrogen_is": "a hydroxyl", "hydrogen": [{"nearest_O_Å": 0.984, "next_O_Å": 1.83, "between_those_O_Å": 2.76, "nearest_O's_metals": "In at 2.14 Å (5 O), In at 2.16 Å (5 O), Zn at 2.26 Å (5 O)", "Bader_charge_e": 0.62}]}, "search": "17 relaxations at neighbouring places, 39 NEBs and 51 saddles, after pooling with another search in this cell", "hops": [{"hop": "the proton moves to another O", "saddles_on_the_way": 1, "H_moves_Å": [1.18], "film's_change": {"furthest_move": "O by 0.89 Å", "move_over_0.5_Å": "1 O", "bonds_broken": "1 Ga–O and 1 Zn–O", "bonds_made": "1 Zn–O"}, "saddle": {"its_unstable_mode_moves_most": "H", "hydrogen": [{"nearest_O_Å": 1.216, "next_O_Å": 1.24, "between_those_O_Å": 2.45, "nearest_O's_metals": "Zn at 2.11 Å (5 O), In at 2.12 Å (5 O), In at 2.12 Å (5 O)", "Bader_charge_e": 0.62}], "atoms_within_3.5_Å_of_the_moving_H_xyz": "H 0.00 0.00 0.00; O -0.37 1.03 -0.54; O 0.20 -1.13 0.47; Ga 1.23 -0.71 1.96; Zn -0.45 0.17 -2.47; Zn -0.97 -2.34 -0.55; In -2.46 0.75 -0.30; O 1.60 1.08 1.75; O -1.91 -0.95 -1.51; Ga 1.93 -2.40 -0.30; In 0.38 3.00 -0.72; O -2.78 -0.64 1.32; Zn 0.24 2.23 2.44; O 2.68 -1.61 1.28; O -1.47 1.49 2.76", "imaginary_wavenumber_cm⁻¹": 870}, "end": {"hydrogen_is": "a hydroxyl", "hydrogen": [{"nearest_O_Å": 1.006, "next_O_Å": 1.64, "between_those_O_Å": 2.64, "nearest_O's_metals": "Ga at 1.85 Å (4 O), Zn at 1.96 Å (4 O)", "Bader_charge_e": 0.62}]}, "end_over_the_start_eV": {"r²SCAN": 0.21, "HSE06": 0.12, "DD-PBE0": 0.08, "HISS": -0.01, "HSE06, relaxed": 0.11}, "barrier_eV": {"r²SCAN": 0.4, "HSE06": 0.39, "DD-PBE0": 0.39, "HISS": 0.38, "HSE06, relaxed": 0.38}, "barrier's_range_across_methods": {"eV": 0.02, "percent_of_their_mean": 6}, "zero-point_change_eV": -0.1, "rates": {"100 °C": {"prefactor_THz": 150.0, "log10_of_the_rate_per_second": {"r²SCAN": 8.7, "HSE06": 8.9, "DD-PBE0": 8.9, "HISS": 9.1, "HSE06, relaxed": 9.0}, "range_in_decades": 0.3, "H's_rate_over_D's": 4.2}, "250 °C": {"prefactor_THz": 51.0, "log10_of_the_rate_per_second": {"r²SCAN": 9.8, "HSE06": 9.9, "DD-PBE0": 10.0, "HISS": 10.1, "HSE06, relaxed": 10.0}, "range_in_decades": 0.2, "H's_rate_over_D's": 2.8}, "400 °C": {"prefactor_THz": 29.0, "log10_of_the_rate_per_second": {"r²SCAN": 10.4, "HSE06": 10.5, "DD-PBE0": 10.6, "HISS": 10.6, "HSE06, relaxed": 10.6}, "range_in_decades": 0.2, "H's_rate_over_D's": 2.3}}}, {"hop": "the proton moves to another O", "saddles_on_the_way": 2, "at_the_highest": "a rearrangement on the way", "H_moves_Å": [1.18], "film's_change": {"furthest_move": "O by 1.02 Å", "move_over_0.5_Å": "2 O, 2 Ga and 1 Zn", "bonds_broken": "2 Ga–O and 1 Zn–O", "bonds_made": "2 Ga–O and 2 Zn–O"}, "saddle": {"its_unstable_mode_moves_most": "Ga", "hydrogen": [{"nearest_O_Å": 0.98, "next_O_Å": 1.89, "between_those_O_Å": 2.81, "nearest_O's_metals": "In at 2.14 Å (5 O), Zn at 2.15 Å (5 O), In at 2.20 Å (6 O)", "Bader_charge_e": 0.61}], "moving_O's_metals": "Ga at 1.83 Å (4 O), Zn at 1.90 Å (4 O), In at 2.32 Å (6 O)", "atoms_within_3.5_Å_of_the_moving_O_xyz": "O 0.00 0.00 0.00; Ga -1.33 -0.91 0.87; Zn 1.29 1.38 0.26; In -1.05 -0.19 -2.06; O -1.75 -1.72 -0.76; H 1.63 0.08 -2.03; Ga 2.20 -1.57 -0.11; O 2.71 0.13 -0.49; O 0.97 0.41 -2.67; O 1.86 -1.74 1.67; O -2.77 0.15 1.29; O -2.26 1.49 -1.45; Zn -2.59 1.93 0.48; O -1.21 -2.22 2.16; O 1.25 2.60 1.81; O 1.61 -2.74 -1.31", "imaginary_wavenumber_cm⁻¹": 119}, "end": {"hydrogen_is": "a hydroxyl", "hydrogen": [{"nearest_O_Å": 0.983, "next_O_Å": 1.98, "between_those_O_Å": 2.78, "nearest_O's_metals": "Ga at 1.93 Å (4 O), Ga at 1.93 Å (4 O), Zn at 2.29 Å (4 O)", "Bader_charge_e": 0.63}]}, "end_over_the_start_eV": {"r²SCAN": 0.44, "HSE06": 0.46, "DD-PBE0": 0.44, "HISS": 0.38, "HSE06, relaxed": 0.45}, "barrier_eV": {"r²SCAN": 0.62, "HSE06": 0.69, "DD-PBE0": 0.71, "HISS": 0.74, "HSE06, relaxed": 0.69}, "barrier's_range_across_methods": {"eV": 0.12, "percent_of_their_mean": 18}, "zero-point_change_eV": -0.01, "rates": {"100 °C": {"prefactor_THz": 6.9, "log10_of_the_rate_per_second": {"r²SCAN": 4.5, "HSE06": 3.5, "DD-PBE0": 3.2, "HISS": 2.8, "HSE06, relaxed": 3.5}, "range_in_decades": 1.7, "H's_rate_over_D's": 1.0}, "250 °C": {"prefactor_THz": 7.2, "log10_of_the_rate_per_second": {"r²SCAN": 6.9, "HSE06": 6.2, "DD-PBE0": 6.0, "HISS": 5.7, "HSE06, relaxed": 6.2}, "range_in_decades": 1.2, "H's_rate_over_D's": 1.0}, "400 °C": {"prefactor_THz": 7.4, "log10_of_the_rate_per_second": {"r²SCAN": 8.2, "HSE06": 7.7, "DD-PBE0": 7.5, "HISS": 7.3, "HSE06, relaxed": 7.7}, "range_in_decades": 0.9, "H's_rate_over_D's": 1.0}}}, {"hop": "the proton moves to another O", "saddles_on_the_way": 2, "H_moves_Å": [4.37], "film's_change": {"furthest_move": "O by 1.02 Å", "move_over_0.5_Å": "2 O, 2 Ga and 1 Zn", "bonds_broken": "2 Ga–O and 1 Zn–O", "bonds_made": "3 Ga–O and 1 Zn–O"}, "saddle": {"its_unstable_mode_moves_most": "H", "hydrogen": [{"nearest_O_Å": 1.182, "next_O_Å": 1.29, "between_those_O_Å": 2.46, "nearest_O's_metals": "In at 2.10 Å (5 O), In at 2.13 Å (6 O), Zn at 2.47 Å (5 O)", "Bader_charge_e": 0.59}], "atoms_within_3.5_Å_of_the_moving_H_xyz": "H 0.00 0.00 0.00; O -0.68 0.02 0.96; O 0.66 0.19 -1.09; Zn -1.27 -1.36 -1.00; In -0.04 2.02 1.05; O -2.17 0.31 -1.48; Ga 2.19 1.26 -0.85; In -0.56 1.54 -2.28; O 2.19 1.68 0.98; O 0.44 2.85 -0.85; In -2.63 -0.55 1.62; O -2.27 -2.27 0.37; O -0.33 -2.40 -2.27; O 2.11 -2.75 -0.13; O -1.95 2.84 0.51", "imaginary_wavenumber_cm⁻¹": 964}, "end": {"hydrogen_is": "a hydroxyl", "hydrogen": [{"nearest_O_Å": 0.996, "next_O_Å": 1.62, "between_those_O_Å": 2.56, "nearest_O's_metals": "Ga at 1.92 Å (5 O), In at 2.24 Å (6 O), Zn at 2.35 Å (5 O)", "Bader_charge_e": 0.62}]}, "end_over_the_start_eV": {"r²SCAN": -0.12, "HSE06": -0.09, "DD-PBE0": -0.09, "HISS": -0.1, "HSE06, relaxed": -0.09}, "barrier_eV": {"r²SCAN": 0.94, "HSE06": 0.99, "DD-PBE0": 1.01, "HISS": 1.04, "HSE06, relaxed": 0.99}, "barrier's_range_across_methods": {"eV": 0.1, "percent_of_their_mean": 10}, "zero-point_change_eV": -0.1, "rates": {"100 °C": {"prefactor_THz": 230.0, "log10_of_the_rate_per_second": {"r²SCAN": 1.7, "HSE06": 0.9, "DD-PBE0": 0.7, "HISS": 0.3, "HSE06, relaxed": 0.9}, "range_in_decades": 1.3, "H's_rate_over_D's": 5.0}, "250 °C": {"prefactor_THz": 68.0, "log10_of_the_rate_per_second": {"r²SCAN": 4.8, "HSE06": 4.2, "DD-PBE0": 4.1, "HISS": 3.8, "HSE06, relaxed": 4.3}, "range_in_decades": 1.0, "H's_rate_over_D's": 3.0}, "400 °C": {"prefactor_THz": 37.0, "log10_of_the_rate_per_second": {"r²SCAN": 6.5, "HSE06": 6.1, "DD-PBE0": 6.0, "HISS": 5.8, "HSE06, relaxed": 6.1}, "range_in_decades": 0.7, "H's_rate_over_D's": 2.4}}}], "notes": ["1 of the lowest hops didn't hold at the full cutoff."]}, {"charge": "−1", "start": {"hydrogen_is": "H on metal", "hydrogen": [{"nearest_O_Å": 2.569, "its_metals": "Ga at 1.55 Å (4 O)", "Bader_charge_e": -0.36}]}, "search": "40 relaxations at neighbouring places, 17 NEBs and 23 saddles", "ionising": "It can give electrons to the conduction band, as it becomes a hydroxyl. In r²SCAN the lowest such way found has its top 0.90 eV over the start. That is only an upper bound, and has no rate, since the band lies well over its true edge at this k-point.", "hops": [{"hop": "H moves among the metals", "saddles_on_the_way": 1, "H_moves_Å": [2.34], "film's_change": {"furthest_move": "O by 1.45 Å", "move_over_0.5_Å": "8 O, 1 Ga and 2 In", "bonds_broken": "4 In–O and 1 Zn–O", "bonds_made": "1 In–O, 3 Ga–O and 2 Zn–O"}, "saddle": {"its_unstable_mode_moves_most": "H", "hydrogen": [{"nearest_O_Å": 2.307, "its_metals": "Ga at 1.59 Å (4 O)", "Bader_charge_e": -0.44}], "atoms_within_3.5_Å_of_the_moving_H_xyz": "H 0.00 0.00 0.00; Ga 1.27 -0.33 0.89; O -1.28 1.92 0.03; Zn -1.57 0.66 -1.65; O 0.59 -1.99 1.41; O -2.36 -0.71 -0.56; In -1.11 -2.29 0.02; O 0.17 1.14 -2.31; O 1.74 1.61 1.06; O 2.47 -0.77 -0.55; In 1.30 -0.63 -2.28; Ga 0.27 2.76 0.56; O 0.15 -2.47 -1.64; Zn -2.95 0.51 0.91", "imaginary_wavenumber_cm⁻¹": 83}, "end": {"hydrogen_is": "H on metal", "hydrogen": [{"nearest_O_Å": 2.451, "its_metals": "In at 1.81 Å (5 O), Zn at 1.93 Å (4 O)", "Bader_charge_e": -0.45}]}, "end_over_the_start_eV": {"r²SCAN": 0.32, "HSE06": 0.35, "DD-PBE0": 0.37, "HISS": 0.52, "HSE06, relaxed": 0.33}, "barrier_eV": {"r²SCAN": 0.58, "HSE06": 0.57, "DD-PBE0": 0.57, "HISS": 0.62, "HSE06, relaxed": 0.55}, "barrier's_range_across_methods": {"eV": 0.07, "percent_of_their_mean": 12}, "zero-point_change_eV": 0.02, "rates": {"100 °C": {"prefactor_THz": 2.1, "log10_of_the_rate_per_second": {"r²SCAN": 4.5, "HSE06": 4.6, "DD-PBE0": 4.7, "HISS": 4.0, "HSE06, relaxed": 4.9}, "range_in_decades": 0.9, "H's_rate_over_D's": 1.0}, "250 °C": {"prefactor_THz": 2.1, "log10_of_the_rate_per_second": {"r²SCAN": 6.8, "HSE06": 6.8, "DD-PBE0": 6.9, "HISS": 6.4, "HSE06, relaxed": 7.0}, "range_in_decades": 0.6, "H's_rate_over_D's": 1.0}, "400 °C": {"prefactor_THz": 2.2, "log10_of_the_rate_per_second": {"r²SCAN": 8.0, "HSE06": 8.1, "DD-PBE0": 8.1, "HISS": 7.7, "HSE06, relaxed": 8.2}, "range_in_decades": 0.5, "H's_rate_over_D's": 1.0}}}, {"hop": "from H on metal to a hydroxyl", "saddles_on_the_way": 1, "H_moves_Å": [3.95], "film's_change": {"furthest_move": "Ga by 1.02 Å", "move_over_0.5_Å": "1 Ga, 1 In and 1 O", "bonds_broken": "1 In–O and 2 Ga–O", "bonds_made": "1 Ga–O"}, "saddle": {"its_unstable_mode_moves_most": "H", "hydrogen": [{"nearest_O_Å": 1.402, "next_O_Å": 2.68, "between_those_O_Å": 3.09, "nearest_O's_metals": "Ga at 2.05 Å (5 O), In at 2.11 Å (4 O), In at 2.25 Å (5 O)", "its_metals": "Ga at 1.60 Å (3 O), In at 2.37 Å (5 O)", "Bader_charge_e": 0.0}], "atoms_within_3.5_Å_of_the_moving_H_xyz": "H 0.00 0.00 0.00; O 0.28 -1.37 0.07; Ga 0.84 1.33 -0.29; Ga -0.84 -1.14 1.77; In -1.51 -1.29 -1.29; O 2.49 0.69 0.69; O 2.01 0.53 -1.69; O -2.23 -1.42 0.60; In 2.17 -1.45 -0.86; O 0.39 -0.20 2.86; O -2.50 0.49 -1.74; O -0.12 -1.32 -2.86; Ga 2.06 0.47 2.45; O 1.51 3.06 -0.27", "imaginary_wavenumber_cm⁻¹": 1038}, "end": {"hydrogen_is": "a hydroxyl", "hydrogen": [{"nearest_O_Å": 0.966, "next_O_Å": 2.57, "between_those_O_Å": 3.01, "nearest_O's_metals": "In at 2.18 Å (5 O), In at 2.29 Å (4 O)", "Bader_charge_e": 0.56}], "trapped_electrons": {"of_the_highest_filled_level": "Ga with 3 O has 33% (and gains 0.92 e), In with 4 O has 10% (and gains 0.23 e)", "closest_of_those_metals": "Ga–In at 2.65 Å, against 3.58 in the perfect film"}}, "end_over_the_start_eV": {"r²SCAN": 0.08, "HSE06": -0.05, "DD-PBE0": -0.06, "HISS": -0.02, "HSE06, relaxed": -0.05}, "barrier_eV": {"r²SCAN": 1.69, "HSE06": 1.77, "DD-PBE0": 1.85, "HISS": 1.97, "HSE06, relaxed": 1.77}, "barrier's_range_across_methods": {"eV": 0.28, "percent_of_their_mean": 15}, "zero-point_change_eV": -0.07, "rates": {"100 °C": {"prefactor_THz": 560.0, "log10_of_the_rate_per_second": {"r²SCAN": -8.1, "HSE06": -9.2, "DD-PBE0": -10.3, "HISS": -11.9, "HSE06, relaxed": -9.2}, "range_in_decades": 3.8, "H's_rate_over_D's": 2.5}, "250 °C": {"prefactor_THz": 270.0, "log10_of_the_rate_per_second": {"r²SCAN": -1.9, "HSE06": -2.7, "DD-PBE0": -3.4, "HISS": -4.6, "HSE06, relaxed": -2.7}, "range_in_decades": 2.7, "H's_rate_over_D's": 1.8}, "400 °C": {"prefactor_THz": 210.0, "log10_of_the_rate_per_second": {"r²SCAN": 1.6, "HSE06": 1.0, "DD-PBE0": 0.4, "HISS": -0.5, "HSE06, relaxed": 1.0}, "range_in_decades": 2.1, "H's_rate_over_D's": 1.7}}}]}], "note_on_the_runs": "A run of rough relaxations has up to four, with the time of all and the steps of the longest.", "run_times": ["rough r²SCAN relaxations of a search, in our DFT code, 17 runs (169 atoms): 97 to 790 s each on 8 vCPUs (AMD EPYC, Intel Xeon).", "rough r²SCAN bands, with their saddles and descents, in our DFT code, 56 runs (169 atoms): 157 to 2,793 s each on 8 vCPUs (AMD EPYC, Intel Xeon).", "a rough r²SCAN saddle and its descents, in our DFT code (169 atoms): 454 s on 4 vCPUs (AMD EPYC 9755).", "r²SCAN saddle search and single point, in our DFT code, 6 runs (169 atoms): 283 to 416 s each on 8 vCPUs (AMD EPYC, AMD EPYC 9755).", "single points in HSE06, DD-PBE0, HISS, with the search for lower states, in our DFT code, 5 runs (169 atoms): 39 to 57 s each on one H100.", "HSE06 saddle search and single point, in our DFT code (169 atoms): 34 s on one H100.", "r²SCAN relaxation and single point, in our DFT code, 6 runs (169 atoms): 174 to 300 s each on 8 vCPUs (AMD EPYC).", "HSE06 relaxation and single point, in our DFT code, 2 runs (169 atoms): 23 s each on one H100.", "the whole cell's rough r²SCAN force constants, by finite differences, in our DFT code, 6 runs (169 atoms): 177 to 230 s each on one H200.", "the whole cell's rough r²SCAN force constants, by finite differences, in our DFT code, 2 runs (169 atoms): 194 to 209 s each on one H100.", "single points in HSE06, DD-PBE0, HISS, with the search for lower states, in our DFT code, 6 runs (169 atoms): 37 to 51 s each on one H200.", "HSE06 saddle search and single point, in our DFT code, 4 runs (169 atoms): 31 to 47 s each on one H200.", "HSE06 relaxation and single point, in our DFT code, 4 runs (169 atoms): 22 to 33 s each on one H200."]}